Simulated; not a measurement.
{"formula": "AgMg5Se6", "space_group": "C2/m", "property": "orbital make-up of the electronic states", "method": {"name": "r²SCAN, with Löwdin's projections of the states", "program": "our DFT code", "known_error": "In our tests on 61 crystals, our DFT code and VASP agreed within 0.05 eV on a centre and 1 point on a share nine times in ten, but another choice of orbitals often changes a share by 10 to 60% of itself, and typically moves a centre by 0.1 eV, or by 0.3 for an early metal's d and 0.7 for a metal's p."}, "notes": ["Our DFT code projects the states on free atoms' orbitals, made orthogonal by Löwdin's method, and our own script averages over energy, so counts and shares are approximate.", "A shell's centre is the mean energy of the middle 80% of its filled states, over all its element's atoms, and its marks are the means around their 10% and 90% points. Its count includes its share of the bonds, so a formally empty shell has one too.", "Energies are from the Fermi level, and states are counted down to −12 eV, or −17 for Se 4p. A shell may have gaps between its marks, so its centre is a mean and needn't be a level. Weight in a distant band can pull a mark far out, and the centre too.", "Densities of states are of both spins, and are converged to about 5%, except beside narrow peaks and in dips. Those at the Fermi level are averaged over about 0.1 eV, so beside a steep edge they take in its tail.", "The rest of the states lies in shells that aren't named, such as most elements' outer s, or in no orbital, as between the atoms. Most metals' empty p shells aren't projected on, so their neighbours' counts and shares take in part of that weight.", "These states are calculated without spin–orbit coupling, which would split Se 4p."], "structure": {"cell": {"a": 6.776, "b": 11.605, "c": 6.776, "beta": 110.94}, "sites": [["Ag", "2a", 0, 0, 0], ["Mg", "2d", 0, 0.5, 0.5], ["Mg", "4g", 0, 0.3344, 0], ["Mg", "4h", 0, 0.1604, 0.5], ["Se", "4i", 0.2644, 0, 0.7408], ["Se", "8j", 0.2458, 0.1685, 0.2501]], "relaxed_in": "r²SCAN", "starting_structure": "a calculated one from the Alexandria database"}, "values": {"filled_shells": {"Ag 4d": {"electrons_per_atom": 9.7, "centre_eV": -3.63, "lower_mark_eV": -4.6, "upper_mark_eV": -1.9}, "Se 4p": {"electrons_per_atom": 5.3, "centre_eV": -2.34, "lower_mark_eV": -4.4, "upper_mark_eV": -0.6}}, "states_at_the_fermi_level_per_eV_per_atom": 0.44, "mean_states_per_eV_per_atom_in_ranges_from_the_fermi_level": {"−1.5 to 0 eV": 0.64, "−0.3 to 0 eV": 0.47, "0 to 0.3 eV": 0.25, "0 to 1.5 eV": 0.055}, "shares_at_the_fermi_level_percent": {"Se 4p": 81, "Ag 4d": 14, "the rest": 4}, "states_at_the_fermi_level_per_eV_per_atom_of_its_element": {"Ag 4d": 0.76, "Se 4p": 0.71}}, "ground_state": {"method": "r²SCAN", "program": "our DFT code", "energy_above_hull_meV_per_atom": 67, "magnetic_order": "none"}, "notes_on_the_results": {"notes": ["Within 1.5 eV of the Fermi level the density of states, per eV and atom and averaged over about 0.1 eV, is highest (0.90) at −1.35 eV. Within 1.5 eV of the Fermi level it is lowest (0.000) at +1.40 eV.", "The remaining notes are on the crystal's structure and ground state.", "The ground state's Fermi level lies about 0.6 eV below a gap of about 1.6 eV, with 1 hole between them for every 12 atoms."]}, "run_times": {"this_property": ["Our DFT code, r²SCAN single point with density of states (12 atoms, 294 k-points, 1,584-point k-mesh for the density of states): 29 s on 16 vCPUs (AMD EPYC)."]}}